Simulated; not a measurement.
{"formula": "Sc6Rh5Zn", "space_group": "Immm", "property": "Bader charges", "method": {"name": "r²SCAN, with Bader's analysis of the density", "program": "our DFT code", "known_error": "In our tests on over 100 crystals, our DFT code's and VASP's mean charges of an element differed by 0.01 e in the median, and by about 0.3 e at most, in perchlorates, where our DFT code's match a calculation with all the electrons."}, "notes": ["Sites are numbered by element in the order of the structure's list, and are given only where an element's atoms differ by 0.05 e or more.", "A Bader charge is not an oxidation state: in a salt it's usually smaller, and in an alloy it also counts how the atoms share the space.", "Our own script averages the atoms' charges, and gives any maximum of the density on a bond between two like atoms of a non-metal or metalloid to those atoms.", "Electrons between the atoms, as in an electride, count as an atom's unless the density has a maximum there."], "structure": {"cell": {"a": 4.569, "b": 6.431, "c": 13.755}, "sites": [["Sc", "4g", 0, 0.2447, 0], ["Sc", "8l", 0, 0.252, 0.3312], ["Rh", "2b", 0, 0.5, 0.5], ["Rh", "4i", 0, 0, 0.1664], ["Rh", "4j", 0.5, 0, 0.3342], ["Zn", "2c", 0.5, 0.5, 0]], "relaxed_in": "r²SCAN", "starting_structure": "a calculated one from the Alexandria database"}, "values": {"mean_charges_e": {"Sc": 1.56, "Rh": -1.7, "Zn": -0.85}, "charges_of_unlike_sites_e": {"Rh1": -1.77, "Rh2": -1.6, "Rh3": -1.76}, "mean_basin_volumes_Å3": {"Sc": 10.4, "Rh": 24.1, "Zn": 19.4}}, "ground_state": {"method": "r²SCAN", "program": "our DFT code", "energy_above_hull_meV_per_atom": 24, "magnetic_order": "none"}, "run_times": {"this_property": ["Our DFT code, r²SCAN single point with Bader charges (12 atoms, 480 k-points): 17 s on 16 vCPUs (AMD EPYC)."]}}